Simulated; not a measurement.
{"reaction": "InH2(NEtMe) → InH + HNEtMe", "what": "Reductive elimination of H–NEtMe from (ethylmethylamido)dihydridoindium, in the gas", "ligands": {"NEtMe": "ethylmethylamido"}, "about": "Each species is calculated as one uncharged molecule in vacuum, in its lowest form found, whatever its form in a real solid, liquid or vapour. Molecules are chosen to fill series, and some have never been made.", "series": ["Reductive elimination of H–NEtMe from MH2(NEtMe), in the gas", "Reductive elimination of H–X from InH2X, in the gas"], "method": {"program": "The DFT code, in Gaussian basis sets, with all electrons and scalar relativity (X2C).", "structures": "Shapes, conformers and spins were searched with the learned potential OrbMol-v2. The lowest few of each spin were then relaxed in PBE0-D3(BJ), which also gave the harmonic vibrations. That used x2c-TZVPPall on C and H, and the energies' basis on other atoms.", "energies": "Single points on those structures, each with a search for lower electronic states, in x2c-TZVPPall (quadruple zeta from K on) with added diffuse functions, and with no counterpoise correction. Open shells are unrestricted, and so is a singlet where that lowers it. Each species has the spin that is lowest in ωB97M-V, which is the main method. ωB97M(2) is a double hybrid.", "CCSD(T)": "On restricted Hartree–Fock orbitals, in x2c-TZVPPall, plus MP2's change on going to x2c-QZVPPall with added diffuse functions. Hf to Hg instead have cc-pwCVTZ-PP and cc-pwCVQZ-PP, with core potentials. The valence is correlated, with any shells just under it, and the rest is frozen. It isn't extrapolated to a complete basis.", "thermal_terms": "An ideal gas at 1 bar, of rigid rotors with PBE0-D3(BJ)'s unscaled harmonic vibrations. The entropy of modes under about 100 cm⁻¹ is damped by Grimme's formula. Only one conformer counts, so entropies and free energies of floppy molecules are rough. All the methods share these terms, and the spin–orbit shift.", "charges_and_bond_orders": "Intrinsic charges and spin populations come from the DFT code's own form of intrinsic atomic orbitals, and bond orders are Wiberg–Mayer indices in similar orbitals.", "spin_orbit_coupling": "Its shift is that of self-consistent two-component PBE0, in a triple-zeta basis with spin–orbit core potentials on heavy atoms. A light degenerate radical has its first-order lowering instead, and a free F, Cl or Br atom has its hydride's shift plus that lowering (an atom's from the DFT code's built-in PBE atom)."}, "check_against_measurements": "This reaction counts as unchecked, as the check had too few cases like it. On 16 measured enthalpies of reductive elimination (of H2, CH4, SiH4 or a halogen, mostly from groups 13 and 14), ωB97M-V is off by a mean of 11 kJ/mol (3.7%), and passes the marks that were set beforehand.", "check_of_the_search": "Of 139 random reactions that were searched again, with 2.5 times the effort and other random starts, 0 of 263 species and 2 of 32 saddles came out over 4 kJ/mol lower. The largest fall in a barrier was 41 kJ/mol (13%). The reaction enthalpies moved by a mean of 0.1 kJ/mol (0.04%). That leaves out 1 whose repeat hadn't ended.", "products_less_reactants": {"enthalpy_at_298_K_kJ_per_mol": {"ωB97M-V": 23.5, "PBE0-D3(BJ)": 21.1, "r²SCAN-D4": 33.6, "ωB97M(2)": 24.9, "CCSD(T)": 15.3}, "agreement": "The 5 values agree on its sign. They span 18 kJ/mol, or 78% of ωB97M-V's.", "its_parts_kJ_per_mol": {"ωB97M-V electronic energy": 14.9, "spin–orbit shift": 0.1, "PBE0-D3(BJ) zero-point energy": 6.5, "heating to 298 K": 2.0}, "PBE0-D3(BJ)_entropy_at_298_K_J_per_mol_K": 146, "ωB97M-V_Gibbs_energy_at_1_bar_kJ_per_mol": {"298 K": -20, "500 K": -49, "700 K": -77}, "D3(BJ)_dispersion's_part_of_PBE0's_value_kJ_per_mol": 9.4}, "barrier": {"path": "One step, in the reactant's spin, in which a hydrogen moves from the centre to the ligand, which leaves. No other mechanism was searched, and one may be faster.", "search": "It's the lowest found in 24 tries with the learned potential OrbMol-v2, refined in PBE0-D3(BJ). Only the potential's own saddle, which lies close by, was followed downhill to both sides.", "check_against_measurements": "This reaction counts as unchecked, as the check had too few cases like it. A check on 9 measured activation energies (of β-hydride elimination from alkyls of B, Al and Ga, and of the decay of SiH4, Si2H6 and GeH4) missed its marks, as only 5 gave a saddle in PBE0. With ωB97M-V added for such saddles, 9 of the same cases give one, and ωB97M-V is off by a mean of 10 kJ/mol (6.3%), and most on Si2H6, whose saddle lies under its products. Its changes between like molecules are 83% off, and too few are clear for a verdict.", "from_the_separate_reactants_to_the_saddle_without_tunnelling": {"enthalpy_at_298_K_kJ_per_mol": {"ωB97M-V": 204.1, "PBE0-D3(BJ)": 182.7, "r²SCAN-D4": 170.9, "ωB97M(2)": 199.1, "CCSD(T)": 185.5}, "agreement": "The 5 values agree on its sign. They span 33 kJ/mol, or 16% of ωB97M-V's.", "its_parts_kJ_per_mol": {"ωB97M-V electronic energy": 210.3, "spin–orbit shift": 0.0, "PBE0-D3(BJ) zero-point energy": -5.7, "heating to 298 K": -0.5}, "PBE0-D3(BJ)_entropy_at_298_K_J_per_mol_K": 5, "ωB97M-V_Gibbs_energy_at_1_bar_kJ_per_mol": {"298 K": 203, "500 K": 202, "700 K": 203}, "D3(BJ)_dispersion's_part_of_PBE0's_value_kJ_per_mol": -0.4}, "saddle_in_PBE0-D3(BJ)": {"imaginary_wavenumber_cm⁻¹": 1223, "breaking": [{"bond": "In–H", "length_Å": 1.771, "order": 0.7}, {"bond": "In–N", "length_Å": 2.232, "order": 0.79}], "forming": [{"bond": "N–H", "length_Å": 1.68, "order": 0.24}], "moving_hydrogen's_intrinsic_charge_e": 0.03, "centre's_intrinsic_charge_e": 0.41, "atoms_Å": "In 0.000 0.000 0.000; H -1.166 1.099 -0.698; H 0.724 -1.614 0.084; C -0.796 -1.837 -2.802; C 0.715 -1.756 -2.730; N 1.166 -1.194 -1.482; C 2.594 -1.241 -1.326; H -1.246 -0.846 -2.697; H -1.190 -2.482 -2.012; H -1.122 -2.245 -3.760; H 1.153 -2.756 -2.871; H 1.084 -1.147 -3.572; H 2.866 -0.939 -0.307; H 3.109 -0.558 -2.016; H 2.996 -2.249 -1.504"}}, "rates": {"method": "Transition-state theory for this one path, with no tunnelling or recrossing. It's capped where the step or its reverse would outrun the collisions of hard spheres 5 Å across. It's the forward rate alone, in the high-pressure limit, so a small molecule at a reactor's pressure can be far slower, and a surface far faster. The rates aren't checked against measurements, and an error of 10 kJ/mol changes one 8-fold at 300 °C. The methods share their entropies, whose error can be tenfold too, and isn't in the spread.", "200 °C": {"log10_of_the_rate_per_s": {"ωB97M-V": -9.3, "PBE0-D3(BJ)": -7.0, "r²SCAN-D4": -5.7, "ωB97M(2)": -8.8, "CCSD(T)": -7.3}, "spread_across_methods_in_powers_of_ten": 3.7, "in_ωB97M-V": {"set_by": "the saddle", "ΔH_kJ_per_mol": 203, "log10_of_the_prefactor_of_exp(−ΔH/RT)_per_s": 13.1}}, "300 °C": {"log10_of_the_rate_per_s": {"ωB97M-V": -5.4, "PBE0-D3(BJ)": -3.4, "r²SCAN-D4": -2.3, "ωB97M(2)": -4.9, "CCSD(T)": -3.7}, "spread_across_methods_in_powers_of_ten": 3.0, "in_ωB97M-V": {"set_by": "the saddle", "ΔH_kJ_per_mol": 202, "log10_of_the_prefactor_of_exp(−ΔH/RT)_per_s": 13.1}}, "400 °C": {"log10_of_the_rate_per_s": {"ωB97M-V": -2.6, "PBE0-D3(BJ)": -0.9, "r²SCAN-D4": 0.0, "ωB97M(2)": -2.2, "CCSD(T)": -1.1}, "spread_across_methods_in_powers_of_ten": 2.6, "in_ωB97M-V": {"set_by": "the saddle", "ΔH_kJ_per_mol": 202, "log10_of_the_prefactor_of_exp(−ΔH/RT)_per_s": 13.1}}}, "species": [{"species": "InH2(NEtMe)", "name": "(ethylmethylamido)dihydridoindium", "formula": "C3H10InN", "spin": "singlet", "starts_relaxed": {"by the learned potential": 32, "by DFT, until clearly higher": 2}, "in_PBE0-D3(BJ)": {"bonds_to_the_centre": [{"ligand": "H", "count": 2, "distances_Å": {"In–H": 1.709}, "bond_order": 0.94, "relaxed_force_constant_N_per_m": 198, "ligand's_intrinsic_charge_e": -0.17}, {"ligand": "NEtMe", "count": 1, "distances_Å": {"In–N": 2.025}, "bond_order": 1.0, "relaxed_force_constant_N_per_m": 284, "ligand's_intrinsic_charge_e": -0.3}], "angles_degrees": {"H–In–H": [130], "H–In–N": [110, 121]}, "centre's_charge_e": {"intrinsic": 0.64, "Bader": 1.22}, "dipole_moment_D": 0.49, "highest_filled_level_eV": -5.96, "orbital_gap_eV": 4.76, "zero_point_energy_kJ_per_mol": 320.0, "entropy_at_298_K_J_per_mol_K": 370, "strongest_harmonic_infrared_bands_[cm⁻¹,km/mol]": [[579, 129], [1831, 167], [1855, 152], [2946, 80], [2963, 224]], "atoms_Å": "In 0.000 0.000 0.000; H -1.675 0.278 -0.191; H 1.041 0.432 1.296; C -0.906 -1.304 -2.909; C 0.572 -1.511 -2.675; N 1.053 -0.977 -1.427; C 2.466 -1.210 -1.262; H -1.163 -0.241 -2.923; H -1.505 -1.783 -2.130; H -1.202 -1.731 -3.868; H 0.794 -2.590 -2.723; H 1.133 -1.061 -3.510; H 2.823 -0.803 -0.314; H 3.052 -0.743 -2.067; H 2.705 -2.284 -1.274"}}, {"species": "InH", "name": "indium monohydride", "formula": "HIn", "spin": "singlet", "spins_tried": ["singlet", "triplet"], "starts_relaxed": {"by the learned potential": 14, "by DFT, until clearly higher": 2}, "in_PBE0-D3(BJ)": {"bonds_to_the_centre": [{"ligand": "H", "count": 1, "distances_Å": {"In–H": 1.851}, "bond_order": 0.94, "relaxed_force_constant_N_per_m": 124, "ligand's_intrinsic_charge_e": -0.24}], "centre's_charge_e": {"intrinsic": 0.24, "Bader": 0.5}, "dipole_moment_D": 0.8, "highest_filled_level_eV": -5.7, "orbital_gap_eV": 3.95, "zero_point_energy_kJ_per_mol": 8.7, "entropy_at_298_K_J_per_mol_K": 208, "strongest_harmonic_infrared_bands_[cm⁻¹,km/mol]": [[1454, 933]], "atoms_Å": "In 0.000 0.000 0.000; H -0.971 0.899 1.295"}}, {"species": "HNEtMe", "name": "ethylmethylamine", "formula": "C3H9N", "smiles": "CCNC", "spin": "singlet"}], "run_times": ["search over shapes, conformers and spins, with the learned potential OrbMol-v2, 3 runs (2 to 15 atoms): 8 to 90 s each on 4 vCPUs (AMD EPYC).", "PBE0-D3(BJ) relaxations and vibrations, in the DFT code (15 atoms): 128 s on 8 vCPUs (AMD EPYC).", "single points in four functionals, with PBE0's charges and bond orders, in the DFT code, 2 runs (15 atoms): 65 to 172 s each on 8 vCPUs (AMD EPYC).", "PBE0-D3(BJ) relaxations and vibrations, in the DFT code, 2 runs (2 to 13 atoms): 25 to 30 s each on 4 vCPUs (AMD EPYC).", "single points in four functionals, with PBE0's charges and bond orders, in the DFT code, 2 runs (2 to 13 atoms): 29 to 39 s each on 4 vCPUs (AMD EPYC).", "PBE0 single points without and with spin–orbit coupling, in the DFT code, 4 runs (2 to 15 atoms): 4 to 19 s each on 4 vCPUs (AMD EPYC).", "CCSD(T) in a triple-zeta basis, and MP2 in a quadruple-zeta one, in the DFT code, 2 runs (15 atoms): 68 to 76 s each on 16 vCPUs (AMD EPYC).", "CCSD(T) in a triple-zeta basis, and MP2 in a quadruple-zeta one, in the DFT code (2 atoms): 6 s on 4 vCPUs (AMD EPYC).", "CCSD(T) in a triple-zeta basis, and MP2 in a quadruple-zeta one, in the DFT code (13 atoms): 26 s on 8 vCPUs (AMD EPYC).", "search for the saddle point, with the learned potential OrbMol-v2 (15 atoms): 170 s on 4 vCPUs (AMD EPYC).", "PBE0-D3(BJ) saddle search and vibrations, in the DFT code (15 atoms): 86 s on 8 vCPUs (AMD EPYC)."]}